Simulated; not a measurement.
{"formula": "Cs6AlSb3", "space_group": "P2_1/m", "property": "band gap under pressure", "method": {"name": "r²SCAN+rVV10, from cells of slightly less and more volume with the shape and atoms relaxed, at 0 K", "program": "dft", "known_error": "In our tests of r²SCAN on nine mostly stiff crystals without moments, the gap's dE/d ln V was on average 1.0 eV from the measured one and its dE/dP 7 meV per GPa, though a soft crystal's error per GPa can be many times that."}, "notes": ["The slopes leave out spin–orbit coupling, which can change them.", "The remaining notes are on the crystal's structure and ground state.", "Without spin–orbit coupling, a narrow gap in r²SCAN+rVV10 of a compound of Sb, Te, Hg or Tl can be too wide as well as too narrow."], "values": {"gap_slope_with_pressure_meV_per_GPa": 219, "gap_slope_with_log_volume_eV": -3.33, "least_direct_gap_slope_with_log_volume_eV": -3.64, "hydrostatic_bulk_modulus_GPa": 15.2}, "structure": {"cell": {"a": 10.8, "b": 6.486, "c": 12.664, "beta": 101.09}, "sites": [["Cs", "2e", 0.0429, 0.25, 0.0776], ["Cs", "2e", 0.0516, 0.25, 0.4462], ["Cs", "2e", 0.37, 0.25, 0.9823], ["Cs", "2e", 0.3821, 0.25, 0.3262], ["Cs", "2e", 0.3998, 0.25, 0.6348], ["Cs", "2e", 0.7414, 0.25, 0.215], ["Al", "2e", 0.826, 0.25, 0.7209], ["Sb", "2e", 0.0728, 0.25, 0.7678], ["Sb", "2e", 0.6902, 0.25, 0.8762], ["Sb", "2e", 0.7125, 0.25, 0.5182]], "relaxed_in": "r²SCAN+rVV10", "starting_structure": "a measured one from the Crystallography Open Database"}, "ground_state": {"method": "r²SCAN+rVV10", "program": "dft", "energy_above_hull_meV_per_atom": 0, "band_gap_eV": 1.06, "band_gap_with_spin_orbit_eV": 1.02, "magnetic_order": "none"}, "notes_on_the_results": {"notes": ["With 2% less and more volume (steps of 0.02 in ln V), and the shape and atoms relaxed, the pressure changes by +0.32 and −0.29 GPa, which is a bulk modulus of 15.2 GPa. Each 1% of volume changes a by 0.39%, b by 0.28% and c by 0.33%, and the angles too.", "The r²SCAN+rVV10 gap changes by +68 meV when squeezed and by −65 meV when stretched, so dE/d ln V is −3.33 eV and dE/dP is 218.8 meV per GPa.", "The least direct gap changes by +71 meV when squeezed and by −74 meV when stretched, so its dE/d ln V is −3.64 eV and its dE/dP is 239.3 meV per GPa."]}, "run_times": {"this_property": ["r²SCAN+rVV10 relaxation in a fixed cell, 9 runs (20 atoms, 50 k-points): from 18 s (1 step) to 60 s (5 steps) on 16 vCPUs (AMD EPYC), summing to 5.9 min.", "r²SCAN+rVV10 single point with band energies, 3 runs (20 atoms, 12 k-points, bands at 41 k-points): 18 to 22 s each on 16 vCPUs (AMD EPYC), summing to 61 s.", "Together these used 1.9 vCPU-hours."]}}